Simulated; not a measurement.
{"formula": "CaSnTeO6", "space_group": "P-31c", "property": "Seebeck coefficient against doping and temperature", "of": {"carriers": "holes"}, "method": {"name": "Boltzmann equation at a constant relaxation time, on r²SCAN's bands with spin–orbit coupling", "program": "The DFT code and BoltzTraP2 26.3.1", "known_error": "In our only tests with gaps over 1 eV in r²SCAN, on three oxides and TiCoSb, whose gaps reach 2.2 eV, it fell short of all 14 measured coefficients, typically by a third. Our checks add no k-points between the lines that a note describes, so a value can occasionally be off by several times what they show, above all where many bands cross near an edge, as in a supercell."}, "notes": ["Each mass is that of one parabolic band with as many holes and the same conductivity or Seebeck coefficient.", "The values without an axis are for grains of all orientations side by side.", "While one sign of carrier conducts, the coefficient depends on how the relaxation time changes with energy, and not on its length. The second set of values has scattering in proportion to the density of states, which in doped crystals missed measurements by more, nearly always falling short, and sometimes had the wrong sign.", "Doping only moves the Fermi level in the static crystal's bands, which is crude at 10²¹ per cm³. Phonon drag and polarons are left out, and whether the crystal can be so doped or so heated isn't calculated.", "The remaining notes are on the crystal's structure and ground state.", "The gap in r²SCAN is typically 20 to 30% too narrow, by our tests."], "caution": "Some of these results are doubtful; see the notes after them.", "structure": {"cell": {"a": 5.285, "c": 9.99}, "sites": [["Ca", "2b", 0, 0, 0], ["Sn", "2c", "1/3", "2/3", 0.25], ["Te", "2d", "2/3", "1/3", 0.25], ["O", "12i", 0.0191, 0.3767, 0.6413]], "relaxed_in": "r²SCAN", "starting_structure": "a calculated one from the Alexandria database"}, "values": {"net_doping_per_cm3": [1e+18, 1e+19, 1e+20, 1e+21], "seebeck_coefficient_microvolt_per_K": {"300 K": [738, 540, 343, 158], "600 K": [831, 633, 435, 241], "900 K": [879, 680, 482, 286]}, "seebeck_coefficient_with_scattering_by_density_of_states_microvolt_per_K": {"300 K": [677, 479, 282, 95], "600 K": [773, 575, 377, 184], "900 K": [837, 638, 440, 246]}, "seebeck_coefficient_by_axis_microvolt_per_K": {"a": {"300 K": [737, 538, 341, 157], "600 K": [837, 639, 441, 248], "900 K": [892, 694, 496, 300]}, "c": {"300 K": [739, 541, 344, 159], "600 K": [null, null, null, null], "900 K": [null, null, null, null]}}, "conductivity_over_relaxation_time_1e18_per_ohm_m_s": {"300 K": [0.0056, 0.056, 0.55, 4.7], "600 K": [0.0031, 0.031, 0.31, 2.9], "900 K": [null, null, null, null]}, "conductivity_over_relaxation_time_by_axis_1e18_per_ohm_m_s": {"a": {"300 K": [0.0035, 0.035, 0.34, 2.9], "600 K": [0.002, 0.02, 0.2, 1.8], "900 K": [0.0015, 0.015, 0.15, 1.4]}, "c": {"300 K": [0.0097, 0.097, 0.96, 8.3], "600 K": [null, null, null, null], "900 K": [null, null, null, null]}}, "fermi_level_below_the_valence_band_top_eV": {"300 K": [-0.16, -0.1, -0.04, 0.03], "600 K": [-0.4, -0.28, -0.16, -0.03], "900 K": [-0.65, -0.47, -0.29, -0.11]}, "conductivity_mass_in_electron_masses": {"300 K": [5.1, 5.1, 5.1, 6.0], "600 K": [9.0, 9.0, 9.1, 9.8], "900 K": [null, null, null, null]}, "seebeck_mass_in_electron_masses": {"300 K": [6.7, 6.7, 6.7, 6.6], "600 K": [6.8, 6.8, 6.8, 6.8], "900 K": [6.6, 6.6, 6.6, 6.5]}, "highest_power_factor_over_relaxation_time_1e10_W_per_m_K2_s": {"300 K": 12, "600 K": 17, "900 K": null}, "doping_at_that_power_factor_per_cm3": {"300 K": 8e+20, "600 K": 1e+21, "900 K": null}, "seebeck_coefficient_at_that_power_factor_microvolt_per_K": {"300 K": 172, "600 K": 241, "900 K": null}, "gap_of_these_bands_eV": 3.49}, "ground_state": {"method": "r²SCAN", "program": "dft", "energy_above_hull_meV_per_atom": 0, "magnetic_order": "none"}, "notes_on_the_results": {"notes": ["The holes are so heavy that they may hop rather than move in bands, which the calculation assumes.", "The bands have a gap of 3.49 eV, against a gap of 3.48 eV without spin–orbit coupling.", "Within 0.3 eV of their top, the valence bands have maxima at a point near k = (0.67, −0.33, 0.47) (2 valleys), at L (3 valleys, 0.10 eV lower), at a point near k = (0.49, −0.24, 0.17) (6 valleys, 0.14 eV lower), at a point near k = (0.58, −0.18, 0.06) (one valley, 0.18 eV lower) and further off at other points. Here k is in the reciprocal axes of the conventional cell. Valleys with a barrier of under 15 meV between them count as one. Where two bands cross, the interpolation can make the crossing look like a valley.", "The sums count the calculated bands' states within 1.2 eV of the band edges, with BoltzTraP2's limit on the Fermi function's argument (fd._FD_XMAX) set to 60. For the second set, our script finds the mean squared velocity at each energy in bins of 0.005 meV, on up to eight randomly shifted k-meshes.", "BoltzTraP2 interpolated the bands from 166 k-points that symmetry leaves distinct, and misses further points near the edges by about 3 meV. The crystal's lattice planes lie up to 10.0 Å apart, so each k-point near a band edge was put on a line of 16 across the zone, at right angles to those planes. As a check, the sums were repeated with lines of half as many, and with a Fourier series that is smoother from one line to the next, each time with other random shifts. That changes the given tables of Seebeck coefficients and conductivities by 5% or less, with a coefficient's size taken as at least 86 μV/K and at most 500. Any that it changes by over 5%, or doesn't give, is null, as is an axis's coefficient wherever its conductivity is. So is any mass or power factor that rests on one, or itself changes by over 10%, or whose best doping isn't settled.", "The highest power factor is sought among the dopings of 10¹⁷ to 10²¹ per cm³ that give the coefficient the carriers' own sign, and leave the Fermi level within 0.5 eV of the gap. At 600 K it is still rising at one of those limits."]}, "run_times": {"this_property": ["r²SCAN+SOC single point with band energies, 3 runs (18 atoms, 48 k-points): from 15 s (bands at 6 k-points) to 43 s (bands at 58 k-points) on 16 vCPUs (Intel Xeon), summing to 74 s.", "r²SCAN+SOC single point with band energies (18 atoms, 48 k-points, bands at 120 k-points): 2.0 min on 16 vCPUs (Intel Xeon).", "BoltzTraP2, band interpolation and Boltzmann transport, 3 runs (18 atoms, 16 bands): from 23 s (166 irreducible k-points) to 24 s (94 irreducible k-points) on 4 vCPUs (AMD EPYC), summing to 71 s.", "BoltzTraP2, band interpolation and search for valleys (18 atoms, 16 bands, 52 irreducible k-points): 3 s on 4 vCPUs (AMD EPYC).", "Together these used 57 vCPU-minutes."]}}